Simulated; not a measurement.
{"series": "Permittivity and gap: rutile TiO₂ with n times 2 Gd for Ti and 1 O vacancy, in the lowest arrangement found, stress-free", "what_changes": "the share", "about": "These values are gathered from the members' own records, and the series may have further members that aren't given here. A pair of members is compared in the methods that have both. The methods disagree on it if two put it in opposite orders, each by more than any stated margin, and it's otherwise too close to tell if one is within that margin. Signs are counted likewise. A percentage is null where the mean size is within the margin. Agreement between methods doesn't show that they're right.", "quantities": [{"quantity": "1000 over the mean static permittivity", "methods_and_checks": [{"for": ["n = 0"], "about": "DFT in VASP at 0 K, in small ordered cells, from structures that the learned potential PET-MAD proposed. Each functional has its own relaxations. A ferroelectric cell's permittivity is that of one frozen domain. So a dopant or strain that makes it more polar can lower it here, and yet raise it at room temperature, by bringing the Curie point nearer. No such permittivity has a check against measurements. Of the checks against measurements that bear on such cells, r²SCAN+rVV10 passed 1 and missed 2, as the members' records say. Undoped rutile TiO₂ is much too soft here. Its permittivity in r²SCAN+rVV10 is about 270 along a and 440 along c, against a measured 90 and 167 at room temperature, and 115 and 251 at 4 K (Samara and Peercy). So it probably turns polar too readily with strain or dopants. In PBEsol even the stress-free crystal distorts, by its vibration at (½, ½, ¼), which the real one doesn't."}, {"for": ["n = 1 in 16 formula units, Ti₁₄Gd₂O₃₁", "n = 1 in 12 formula units, Ti₁₀Gd₂O₂₃", "n = 1 in 8 formula units, Ti₆Gd₂O₁₅"], "about": "DFT in VASP at 0 K, in small ordered cells, from structures that the learned potential PET-MAD proposed. Each functional has its own relaxations. A ferroelectric cell's permittivity is that of one frozen domain. So a dopant or strain that makes it more polar can lower it here, and yet raise it at room temperature, by bringing the Curie point nearer. No such permittivity has a check against measurements. Of the checks against measurements that bear on such cells, r²SCAN+rVV10 passed 1 and missed 3, as the members' records say. It missed the check of changes with doping and alloying. A doped cell is one arrangement in one shape of cell, either of which can decide the sign of a change. Undoped rutile TiO₂ is much too soft here. Its permittivity in r²SCAN+rVV10 is about 270 along a and 440 along c, against a measured 90 and 167 at room temperature, and 115 and 251 at 4 K (Samara and Peercy). So it probably turns polar too readily with strain or dopants. In PBEsol even the stress-free crystal distorts, by its vibration at (½, ½, ¼), which the real one doesn't."}], "members": [{"member": "n = 0", "note": "Its own record lists a doubt.", "r²SCAN+rVV10": 3.1, "PBEsol": 2.1, "LDA": 4.1}, {"member": "n = 1 in 16 formula units, Ti₁₄Gd₂O₃₁", "note": "As the cell repeats, its added Gd atoms form endless rows of sites under 4.7 Å apart. By formal charges, its ions' shifts give a polarisation in µC/cm² of 12.4 in r²SCAN+rVV10, 13.7 in PBEsol and 10.6 in the LDA. Its own record lists a doubt.", "r²SCAN+rVV10": 12.4, "PBEsol": 12.3, "LDA": 11.4}, {"member": "n = 1 in 12 formula units, Ti₁₀Gd₂O₂₃", "note": "As the cell repeats, its added Gd atoms form endless sheets of sites under 4.7 Å apart. By formal charges, its ions' shifts give a polarisation in µC/cm² of 12.8 in r²SCAN+rVV10, 12.6 in PBEsol and 15.6 in the LDA. Its own record lists a doubt.", "r²SCAN+rVV10": 21.7, "PBEsol": 21.8, "LDA": 17.0}, {"member": "n = 1 in 8 formula units, Ti₆Gd₂O₁₅", "note": "As the cell repeats, its added Gd atoms form endless sheets of sites under 4.7 Å apart. By formal charges, its ions' shifts give a polarisation in µC/cm² of 9.9 in r²SCAN+rVV10, 9.7 in PBEsol and 9.2 in the LDA. Its own record lists a doubt.", "r²SCAN+rVV10": 26.6, "PBEsol": 25.7, "LDA": 29.1}], "agreement": {"margin": 0.4, "all methods": {"on_each_member's_sign": {"agree": 4, "disagree": 0}, "on_each_pair's_order": {"agree": 6, "disagree": 0}}, "PBEsol against r²SCAN+rVV10": {"on_each_member's_sign": {"agree": 4, "disagree": 0}, "on_each_pair's_order": {"agree": 6, "disagree": 0}, "mean_difference": -0.475, "mean_absolute_difference_as_percent_of_the_mean_size": 3.3, "mean_absolute_difference_in_changes_between_members_as_percent_of_their_mean_size": 5.1}, "LDA against r²SCAN+rVV10": {"on_each_member's_sign": {"agree": 4, "disagree": 0}, "on_each_pair's_order": {"agree": 6, "disagree": 0}, "mean_difference": -0.55, "mean_absolute_difference_as_percent_of_the_mean_size": 14.4, "mean_absolute_difference_in_changes_between_members_as_percent_of_their_mean_size": 29.6}}}, {"quantity": "the permittivity between fields of ±1 MV/cm along the most polarisable axis", "methods_and_checks": [{"for": ["n = 0"], "about": "DFT in VASP at 0 K, in small ordered cells, from structures that the learned potential PET-MAD proposed. Each functional has its own relaxations. Of the checks against measurements that bear on such cells, r²SCAN+rVV10 passed none and missed 1, as the members' records say."}, {"for": ["n = 1 in 16 formula units, Ti₁₄Gd₂O₃₁", "n = 1 in 12 formula units, Ti₁₀Gd₂O₂₃", "n = 1 in 8 formula units, Ti₆Gd₂O₁₅"], "about": "DFT in VASP at 0 K, in small ordered cells, from structures that the learned potential PET-MAD proposed. Each functional has its own relaxations. Of the checks against measurements that bear on such cells, r²SCAN+rVV10 passed none and missed 1, as the members' records say. A doped cell is one arrangement in one shape of cell, either of which can decide the sign of a change."}], "members": [{"member": "n = 0", "note": "Its own record lists a doubt.", "r²SCAN+rVV10": 304.0, "PBEsol": 415.0, "LDA": 272.0}, {"member": "n = 1 in 16 formula units, Ti₁₄Gd₂O₃₁", "note": "As the cell repeats, its added Gd atoms form endless rows of sites under 4.7 Å apart. The field switches it in the LDA. Its own record lists a doubt.", "r²SCAN+rVV10": 201.0, "PBEsol": 208.0, "LDA": 193.0}, {"member": "n = 1 in 12 formula units, Ti₁₀Gd₂O₂₃", "note": "As the cell repeats, its added Gd atoms form endless sheets of sites under 4.7 Å apart. The field switches it in every functional. Its own record lists a doubt.", "r²SCAN+rVV10": 143.0, "PBEsol": 144.0, "LDA": 123.0}, {"member": "n = 1 in 8 formula units, Ti₆Gd₂O₁₅", "note": "As the cell repeats, its added Gd atoms form endless sheets of sites under 4.7 Å apart. Its own record lists a doubt.", "r²SCAN+rVV10": 52.7, "PBEsol": 52.9, "LDA": 49.9}], "agreement": {"margin": 8.2, "all methods": {"on_each_member's_sign": {"agree": 4, "disagree": 0}, "on_each_pair's_order": {"agree": 6, "disagree": 0}}, "PBEsol against r²SCAN+rVV10": {"on_each_member's_sign": {"agree": 4, "disagree": 0}, "on_each_pair's_order": {"agree": 6, "disagree": 0}, "mean_difference": 29.8, "mean_absolute_difference_as_percent_of_the_mean_size": 17.0, "mean_absolute_difference_in_changes_between_members_as_percent_of_their_mean_size": 41.7}, "LDA against r²SCAN+rVV10": {"on_each_member's_sign": {"agree": 4, "disagree": 0}, "on_each_pair's_order": {"agree": 6, "disagree": 0}, "mean_difference": -15.7, "mean_absolute_difference_as_percent_of_the_mean_size": 9.0, "mean_absolute_difference_in_changes_between_members_as_percent_of_their_mean_size": 12.3}}}, {"quantity": "the gap, in eV", "methods_and_checks": [{"for": ["n = 0"], "about": "DFT in VASP at 0 K, in small ordered cells, from structures that the learned potential PET-MAD proposed. Each functional has its own relaxations, but for the hybrids and any G₀W₀, which are on the r²SCAN+rVV10 structures. Of the checks against measurements that bear on such cells, HSE06 passed 1 and missed none, as the members' records say."}, {"for": ["n = 1 in 16 formula units, Ti₁₄Gd₂O₃₁", "n = 1 in 12 formula units, Ti₁₀Gd₂O₂₃", "n = 1 in 8 formula units, Ti₆Gd₂O₁₅"], "about": "DFT in VASP at 0 K, in small ordered cells, from structures that the learned potential PET-MAD proposed. Each functional has its own relaxations, but for the hybrids and any G₀W₀, which are on the r²SCAN+rVV10 structures. Of the checks against measurements that bear on such cells, HSE06 passed 1 and missed none, as the members' records say. A doped cell is one arrangement in one shape of cell, either of which can decide the sign of a change."}], "members": [{"member": "n = 0", "note": "Its own record lists a doubt.", "r²SCAN+rVV10": 2.21, "PBEsol": 1.87, "LDA": 1.84, "HSE06": 3.4, "dielectric-dependent hybrid": 3.0, "G₀W₀": 3.56}, {"member": "n = 1 in 16 formula units, Ti₁₄Gd₂O₃₁", "note": "As the cell repeats, its added Gd atoms form endless rows of sites under 4.7 Å apart. Its own record lists a doubt.", "r²SCAN+rVV10": 2.52, "PBEsol": 2.17, "LDA": 2.13, "HSE06": 3.73, "dielectric-dependent hybrid": 3.57}, {"member": "n = 1 in 12 formula units, Ti₁₀Gd₂O₂₃", "note": "As the cell repeats, its added Gd atoms form endless sheets of sites under 4.7 Å apart. Its own record lists a doubt.", "r²SCAN+rVV10": 2.48, "PBEsol": 2.11, "LDA": 2.03, "HSE06": 3.73, "dielectric-dependent hybrid": 3.65}, {"member": "n = 1 in 8 formula units, Ti₆Gd₂O₁₅", "note": "As the cell repeats, its added Gd atoms form endless sheets of sites under 4.7 Å apart. Its own record lists a doubt.", "r²SCAN+rVV10": 2.97, "PBEsol": 2.61, "LDA": 2.52, "HSE06": 4.19, "dielectric-dependent hybrid": 4.27}], "agreement": {"margin": 0.02, "all methods": {"on_each_member's_sign": {"agree": 4, "disagree": 0}, "on_each_pair's_order": {"agree": 5, "disagree": 1}}, "PBEsol against r²SCAN+rVV10": {"on_each_member's_sign": {"agree": 4, "disagree": 0}, "on_each_pair's_order": {"agree": 6, "disagree": 0}, "mean_difference": -0.355, "mean_absolute_difference_as_percent_of_the_mean_size": 13.9, "mean_absolute_difference_in_changes_between_members_as_percent_of_their_mean_size": 4.3}, "LDA against r²SCAN+rVV10": {"on_each_member's_sign": {"agree": 4, "disagree": 0}, "on_each_pair's_order": {"agree": 6, "disagree": 0}, "mean_difference": -0.415, "mean_absolute_difference_as_percent_of_the_mean_size": 16.3, "mean_absolute_difference_in_changes_between_members_as_percent_of_their_mean_size": 12.9}, "HSE06 against r²SCAN+rVV10": {"on_each_member's_sign": {"agree": 4, "disagree": 0}, "on_each_pair's_order": {"agree": 5, "disagree": 0, "too_close_to_tell": 1}, "mean_difference": 1.22, "mean_absolute_difference_as_percent_of_the_mean_size": 47.8, "mean_absolute_difference_in_changes_between_members_as_percent_of_their_mean_size": 8.2}, "dielectric-dependent hybrid against r²SCAN+rVV10": {"on_each_member's_sign": {"agree": 4, "disagree": 0}, "on_each_pair's_order": {"agree": 5, "disagree": 1}, "mean_difference": 1.08, "mean_absolute_difference_as_percent_of_the_mean_size": 42.3, "mean_absolute_difference_in_changes_between_members_as_percent_of_their_mean_size": 71.1}}}]}